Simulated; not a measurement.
{"film": "amorphous Ga₂O₃", "defect": "one added H", "method": "Plane-wave PAW DFT in VASP 6.6.1, with the potentials In_d, Ga_d_GW, Zn, O and H, at 450 eV, in a periodic amorphous cell of about 72 metal atoms, made self-consistent at the one k-point (¼, ¼, ¼). Each run begins with a rough one in PBEsol, which in a charged cell gives a BRMIX warning, as it starts from neutral atoms. Every run is a single point at a structure that r²SCAN relaxed in our DFT code, in a cell that a learned potential had quenched. A defect's structure is a minimum from a search about one site. It needn't be the lowest there, nor its charge the stable one. The cell has one defect for about 100 O, and a uniform background cancels any charge. Its O are matched to the perfect film's by the least movement, which also names any vacant site, and a distance from the defect is from the nearest of that site and its H. r²SCAN and LAK are meta-GGAs, and HSE06 is a screened hybrid. A shift is a core electron's binding energy, as XPS sees it, less its element's mean in the perfect cell. An initial-state shift has no hole, and is that of the depth of r²SCAN's 1s level, for the metals too. A shift with the hole comes from the cost in total energy of taking an electron from one atom's O 1s, In 3d, Ga 2p or Zn 2p shell and out of the cell, while the valence electrons relax, without spin, and the atoms and the other core electrons are held. That cost less the 1s level's depth is set against its mean over eight O, or two atoms of that metal, drawn at random from the perfect cell, and the difference is added to the initial-state shift. A defect's cell is aligned with the perfect one on the levels of the half of the atoms that lie furthest from the defect. The atoms described are any hydroxyl's O, the nearest metal to any H on metal and, where electrons are trapped, the nearby metal or pair of metals whose spheres gain most s electrons in r²SCAN. Beside an H, those must also match the metals that hold the electrons in our DFT code. If that leaves no O or no metal, the most changed one is added, which is that within 4 Å whose 1s level the defect moves most, up or down. In, Ga and Zn count as bonded to O within 2.65, 2.35 and 2.5 Å, and to H within 2.45, 2.2 and 2.25, and H to O within 1.3.", "film's_making": "The film is modelled by 8 cubic, periodic and stoichiometric cells of 180 atoms, with no surface and no hydrogen of their own. A learned potential cooled each from a melt, at 10 K/ps from 1,900 to 700 K, at no pressure. r²SCAN relaxed the cells to zero pressure, though a cube keeps a shear stress of about 1 GPa, and aged them: it put a vacancy (neutral, and +2) or a proton at each O, or a hydride beside each metal atom, relaxed, undid that and relaxed again, and kept any form that was over 0.04 eV lower with no O–O or metal–metal bond. A wider search can still find lower ones. A sputtered or ALD film isn't made so, and its structure may differ.", "known_errors": "An initial-state shift can have the wrong sign beside a defect: in our first 450 or so defects, r²SCAN's hole added 0.4 to 1.0 eV at a hydroxyl, and took 0.3 to 1.0 eV from a metal with trapped electrons, 0.2 ± 0.1 from a hydride's metal and 0.1 ± 0.2 from an O beside a vacancy. Beside a charged defect that was alone, with no free carriers, the shifts would be roughly 0.2 eV higher for each positive charge and lower for each negative one, which can be 100% of them, and that isn't added. The few drawn atoms leave the zero of the shifts with a hole unsure by about 0.04 eV, or 8% of a shift of 0.5 eV. In five defects' cells, a cutoff of 600 eV or four k-points moved r²SCAN's shifts by at most 0.01 eV, or 2% of their mean size. Between gases, such shifts were within about 5% of those of PySCF with all electrons, though each metal had only two or three gases. No larger cell was tried, and no second code has repeated a film.", "lab_check": "Against hydroxyls' measured O 1s shifts in eight crystalline hydroxides and oxyhydroxides, r²SCAN's were 14% (0.16 eV) off on average, mostly too small, which passes our bar of 25%. LAK's and HSE06's were 12% off. In amorphous InGaZnO₄, ZnGa₂O₄ and ZnAl₂O₄, seven separations of O 1s from a metal's line, less the same in that metal's own oxide, were 92% (0.23 eV) off in r²SCAN, which misses that bar, though the sources themselves scatter by 0.1 to 0.3 eV. The shifts of metal–metal bonds in GaSe and InSe had the right sign and were 33% too small, but are too few for a test. No shift at a vacancy or a hydride was checked.", "series": "XPS shifts: added H atoms in amorphous Ga₂O₃", "cell": {"name": "cell 1, site 80", "atoms_with_no_defect": "Ga72 O108", "side_Å": 12.95, "film's_density_g/cm³": 5.26}, "charge": "+1", "hydrogen_is": "a hydroxyl", "atoms_within_4_Å_of_the_defect_or_described_below,_by_their_numbers_in_this_cell,_xyz_in_Å": "H 180: 0.00 0.00 0.00; O 151: -0.46 0.70 -0.49; O 170: 1.33 -1.72 1.07; Ga 22: -0.68 2.34 0.48; O 175: 0.67 1.91 1.67; Ga 53: -1.35 0.59 -2.20; O 82: 0.23 -2.20 -1.77; Ga 25: 1.79 1.17 -2.00; O 166: 2.68 1.22 -0.43; Ga 71: 1.68 -2.42 -0.63; O 88: 0.48 0.29 -3.01; O 159: 2.51 -1.21 -1.80; Ga 18: -1.55 -2.49 -1.61; O 104: -1.39 -1.68 2.58; Ga 5: 0.00 -2.77 1.97; Ga 31: 2.33 -0.82 2.39; O 152: -2.38 -0.97 -2.34; O 155: -2.53 1.97 -1.43; O 100: -2.39 2.33 1.16; Ga 68: 2.48 2.28 1.12; O 105: 0.77 2.71 -2.24; Ga 42: 1.28 -1.37 -3.32; O 140: 0.98 -0.67 3.63; O 80: -2.47 -2.92 -0.10; O 143: -1.27 1.06 3.53; O 173: 3.15 0.80 2.22", "atoms": [{"line": "O 1s of atom 151", "is": "a hydroxyl's O", "neighbours_(and_how_many_O_each_metal_has)": "Ga at 1.92 Å (4 O), Ga at 1.93 Å (5 O); H at 0.968 Å", "from_the_defect_Å": 0.97, "in_the_perfect_film": "Ga at 1.85 Å (4 O), Ga at 1.85 Å (5 O), Ga at 2.08 Å (6 O)", "moved_from_there_Å": 0.4, "initial-state_shift_in_r²SCAN_eV": 1.24, "of_which_the_change_from_the_perfect_film_eV": 1.59, "shift_with_the_hole_eV": {"r²SCAN": 1.91, "LAK": 2.05, "HSE06": 1.94}}, {"line": "Ga 2p of atom 53", "is": "the most changed metal within 4 Å", "neighbours": "O at 1.87, 1.88, 1.93, 1.98 and 2.02 Å; nearest metal Ga at 2.82 Å", "from_the_defect_Å": 2.64, "in_the_perfect_film": "O at 1.85, 1.88, 1.89, 1.97 and 2.12 Å; nearest metal Ga at 2.79 Å", "moved_from_there_Å": 0.03, "initial-state_shift_in_r²SCAN_eV": 0.33, "of_which_the_change_from_the_perfect_film_eV": 0.48, "shift_with_the_hole_eV": {"r²SCAN": 0.37, "LAK": 0.42, "HSE06": 0.36}}], "other_atoms_within_4_Å": {"columns": "the atom (and its neighbours), its distance from the defect in Å, its initial-state shift in r²SCAN, and the change in that from the perfect film, in eV", "rows": ["O 170 (Ga3) 2.42 0.97 0.22", "Ga 22 (4 O) 2.48 0.10 0.46", "O 175 (Ga3) 2.62 0.04 0.25", "O 82 (Ga3) 2.83 0.12 0.07", "Ga 25 (4 O, was 6 O) 2.93 -0.12 0.37", "O 166 (Ga3) 2.98 -0.08 0.39", "Ga 71 (4 O) 3.01 0.39 0.07", "O 88 (Ga4) 3.07 0.31 0.45", "O 159 (Ga3, was Ga4) 3.32 -0.16 -0.05", "Ga 18 (4 O) 3.35 0.19 0.03", "O 104 (Ga3) 3.38 0.21 0.01", "Ga 5 (4 O) 3.40 0.32 0.05", "Ga 31 (4 O) 3.43 0.08 0.04", "O 152 (Ga3) 3.48 0.82 0.10", "O 155 (Ga3) 3.51 -0.36 0.20", "O 100 (Ga3) 3.53 0.21 0.11", "Ga 68 (5 O) 3.54 -0.14 0.17", "O 105 (Ga3) 3.60 -0.11 0.53", "Ga 42 (5 O) 3.81 0.23 0.11", "O 140 (Ga3) 3.82 -0.07 0.04", "O 80 (Ga3) 3.83 0.26 0.02", "O 143 (Ga4) 3.90 0.38 0.00", "O 173 (Ga3) 3.94 -0.12 0.06"]}, "initial-state_shifts_in_r²SCAN_of_the_cell's_107_O_other_than_a_hydroxyl's": {"mean_change_from_the_perfect_film_of_the_15_within_4_Å_eV": 0.16, "greatest_eV": {"here": 0.97, "at_the_same_sites_in_the_perfect_film": 0.75}, "number_over_+0.8_eV": {"here": 2, "at_the_same_sites_in_the_perfect_film": 0}}, "rough_addition_to_the_shifts_beside_the_defect_if_it_were_alone,_with_no_background_or_free_carriers,_as_a_point_charge_in_the_film's_calculated_static_permittivity_eV": 0.23, "mean_seconds_for_one_hole_on_16_vCPUs,_with_the_last_two_starting_from_r²SCAN's_orbitals": {"the start in PBEsol": 252, "r²SCAN": 312, "LAK": 330, "HSE06": 2150}, "run_times": ["r²SCAN ground state, with core levels and field gradients, in VASP, 2 runs (180 to 181 atoms): 492 to 884 s each on 16 vCPUs (AMD EPYC).", "single points with a core hole in r²SCAN, then LAK, then HSE06, in VASP, 2 runs (181 atoms): 2,768 to 3,321 s each on 16 vCPUs (Intel Xeon).", "LAK ground state, with core levels and field gradients, in VASP (181 atoms): 584 s on 16 vCPUs (AMD EPYC).", "HSE06 ground state, with core levels and field gradients, in VASP (181 atoms): 3,851 s on 16 vCPUs (AMD EPYC)."]}